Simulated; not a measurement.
{"formula": "Y4Co2InGe4", "space_group": "C2/m", "property": "altermagnetism and spin splitting", "method": {"name": "r²SCAN", "program": "dft", "known_error": "Its classing of a given order agreed with a second analysis for all 137 antiferromagnets in our tests, so it is as sure as the calculated order and structure."}, "notes": ["The remaining notes are on the crystal's structure and ground state.", "r²SCAN can give a metal moments that are too large, or that the real one lacks, and can choose the wrong order."], "values": {"is_altermagnet": false, "largest_spin_moment_within_a_sphere_μB": 1.27}, "structure": {"cell": {"a": 15.409, "b": 4.237, "c": 7.06, "beta": 108.38}, "sites": [["Y", "4i", 0.3468, 0, 0.0575], ["Y", "4i", 0.4079, 0, 0.6087], ["Co", "4i", 0.2196, 0, 0.6302], ["In", "2a", 0, 0, 0], ["Ge", "4i", 0.0679, 0, 0.6588], ["Ge", "4i", 0.2062, 0, 0.2704]], "relaxed_in": "r²SCAN", "starting_structure": "a calculated one from the Open Quantum Materials Database"}, "ground_state": {"method": "r²SCAN", "program": "dft", "energy_above_hull_meV_per_atom": 0, "magnetic_order": "antiferromagnetic"}, "notes_on_the_results": {"notes": ["In the calculated order, spins are parallel out to 5.43 Å, and opposed in all of the Co–Co pairs at 6.43 Å and in none at 6.76 Å. The real crystal's pattern can be another.", "It isn't an altermagnet, since a translation takes one spin's atoms to the other's, which makes the two spins' bands the same at every k-point. None of the orders that were searched is one."]}}